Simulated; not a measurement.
{"film": "amorphous InGaZnO₄ of low density (5.24 g/cm³)", "defect": "one added H", "method": "Plane-wave PAW DFT in VASP 6.6.1, with the potentials In_d, Ga_d_GW, Zn, O and H, at 450 eV, in a periodic amorphous cell of about 72 metal atoms, made self-consistent at the one k-point (¼, ¼, ¼). Each run begins with a rough one in PBEsol, which in a charged cell gives a BRMIX warning, as it starts from neutral atoms. Every run is a single point at a structure that r²SCAN relaxed in our DFT code, in a cell that a learned potential had quenched. A defect's structure is a minimum from a search about one site. It needn't be the lowest there, nor its charge the stable one. The cell has one defect for about 100 O, and a uniform background cancels any charge. Its O are matched to the perfect film's by the least movement, which also names any vacant site, and a distance from the defect is from the nearest of that site and its H. r²SCAN and LAK are meta-GGAs, and HSE06 is a screened hybrid. A quadrupole coupling, as NMR sees it, is C_Q = eQV_zz/h, where V_zz is the largest principal value in size of the electric field gradient at the nucleus, with the atoms at rest and no spin. η is that tensor's asymmetry, from 0 to 1, and near 1 the sign of C_Q means little. Q is 2.85783 for ²H, −25.58 for ¹⁷O, 772 for ¹¹⁵In, 107 for ⁷¹Ga and 122 for ⁶⁷Zn, in mb (Pyykkö, Mol. Phys. 116, 1328, 2018), the last good to 8%. The cores are frozen, so their polarisation is left out. The atoms described are any H, any hydroxyl's O, the nearest metal to any H on metal and, where electrons are trapped, the nearby metal or pair of metals whose spheres gain most s electrons in r²SCAN. Beside an H, those must also match the metals that hold the electrons in our DFT code. If that leaves no O or no metal, the most changed one is added, which is that within 4 Å whose 1s level the defect moves most, up or down. In, Ga and Zn count as bonded to O within 2.65, 2.35 and 2.5 Å, and to H within 2.45, 2.2 and 2.25, and H to O within 1.3.", "film's_making": "The film is modelled by 8 cubic, periodic and stoichiometric cells of 168 atoms, with no surface and no hydrogen of their own. A learned potential cooled each from a melt, at 10 K/ps from 1,900 to 700 K, in a swollen box that it then released, which left it less dense, with wider voids. r²SCAN relaxed the cells to zero pressure, though a cube keeps a shear stress of about 1 GPa, and aged them: it put a vacancy (neutral, and +2) or a proton at each O, or a hydride beside each metal atom, relaxed, undid that and relaxed again, and kept any form that was over 0.04 eV lower with no O–O or metal–metal bond. A wider search can still find lower ones. A sputtered or ALD film isn't made so, and its structure may differ.", "known_errors": "Against PySCF's r²SCAN with all electrons in 11 small molecules, the gradients at In, Ga and Zn were on average 10 to 12% too small with the usual potentials, and 2 to 4% with semicore ones, which free the next s and p shells. With either they were about 4% too small at O, and 3% too large at H. In four cells of amorphous InGaZnO₄, semicore potentials raised In's by 10%, Ga's by 9% and Zn's by 4%. No value here is corrected for that. In five defects' cells with the usual potentials, a cutoff of 600 eV or four k-points moved an element's in r²SCAN by under 1% on average. No larger cell was tried, and no second code has repeated a film.", "lab_check": "Against seven measured couplings of Zn, Ga and O in crystalline oxides and hydroxides, r²SCAN's median miss was 20%, which misses our bar of 15%, LAK's 20% and HSE06's 18%. r²SCAN's were 20 to 26% too small at three Ga, 43% at the one Zn, and up to 17% too large at three O. With semicore potentials, which we tried afterwards, its median miss was 18%. We found none at In or H, or in a film.", "series": "Quadrupole couplings: added H atoms in amorphous InGaZnO₄ of low density (5.24 g/cm³)", "cell": {"name": "cell 4, site 124", "atoms_with_no_defect": "In24 Ga24 Zn24 O96", "side_Å": 13.5, "film's_density_g/cm³": 5.24}, "charge": "−1", "hydrogen_is": "H on metal", "atoms_within_4_Å_of_the_defect_or_described_below,_by_their_numbers_in_this_cell,_xyz_in_Å": "H 168: 0.00 0.00 0.00; Zn 52: -1.71 -0.27 -0.60; In 2: 0.58 1.59 -0.85; O 124: -1.99 0.50 1.33; O 83: 1.56 -2.08 -0.16; O 137: -1.24 1.25 -1.94; Zn 50: 1.33 -1.37 -1.93; Ga 41: 2.39 -0.95 0.97; O 88: -1.52 -2.24 -0.69; O 90: 2.66 0.78 0.38; In 1: -0.57 -0.38 2.74; O 146: 1.86 0.44 -2.14; O 97: 0.42 2.69 0.97; O 78: 1.49 -0.42 2.54; In 21: -0.12 -3.21 0.45; In 6: 1.83 1.68 2.21; Zn 51: -1.44 2.35 1.88; O 167: -0.93 -2.43 2.27; O 135: -0.14 1.67 3.38; O 163: -3.53 -0.70 -1.40; O 149: 1.16 3.18 -2.05", "about_this_form": ["This form came from a search for H on metal, which usually isn't the lowest at this charge: in r²SCAN a hydroxyl beside a metal–metal bond is often lower.", "The film doesn't go back once this defect is undone, so its changes include a lasting rearrangement."], "nuclei": [{"nucleus": "²H of atom 168", "is": "an H on metal", "neighbours_(and_how_many_O_each_metal_has)": "Zn at 1.83 Å (4 O), In at 1.90 Å (5 O); nearest O at 2.44 and 2.60 Å", "C_Q_MHz": {"r²SCAN": -0.028, "LAK": -0.029, "HSE06": -0.03}, "η": {"r²SCAN": 0.97, "LAK": 0.97, "HSE06": 0.95}}, {"nucleus": "¹⁷O of atom 137", "is": "the most changed O within 4 Å", "neighbours_(and_how_many_O_each_metal_has)": "Zn at 2.00 Å (4 O), Zn at 2.02 Å (4 O), Zn at 2.08 Å (4 O), In at 2.15 Å (5 O)", "from_the_defect_Å": 2.62, "in_the_perfect_film": "Zn at 1.96 Å (4 O), Zn at 2.08 Å (4 O), Zn at 2.11 Å (4 O), In at 2.14 Å (5 O)", "moved_from_there_Å": 1.07, "in_the_perfect_film_in_r²SCAN": {"C_Q_MHz": 2.26, "η": 0.88}, "C_Q_MHz": {"r²SCAN": -1.31, "LAK": -1.2, "HSE06": -1.4}, "η": {"r²SCAN": 0.57, "LAK": 0.77, "HSE06": 0.44}}, {"nucleus": "⁶⁷Zn of atom 52", "is": "the nearest metal to an H on metal", "neighbours": "O at 1.99, 2.03, 2.08 and 2.09 Å; H at 1.83 Å; nearest metal Zn at 2.93 Å", "from_the_defect_Å": 1.83, "in_the_perfect_film": "O at 1.96, 1.96, 2.01 and 2.02 Å; nearest metal Zn at 2.89 Å", "moved_from_there_Å": 0.26, "in_the_perfect_film_in_r²SCAN": {"C_Q_MHz": 14.0, "η": 0.9}, "C_Q_MHz": {"r²SCAN": 14.2, "LAK": 14.6, "HSE06": 14.8}, "η": {"r²SCAN": 0.52, "LAK": 0.51, "HSE06": 0.53}}], "other_atoms_within_4_Å": {"columns": "the atom (and its neighbours), its distance from the defect in Å, C_Q in MHz in the perfect film in r²SCAN, the same here in r²SCAN, LAK and HSE06, and η here in r²SCAN", "rows": ["In 2 (5 O and 1 H, was 5 O) 1.90 167 183 185 193 0.91", "O 124 (In2Zn2) 2.44 1.57 -1.14 -1.13 -1.23 0.73", "O 83 (InGaZn) 2.60 4.73 5.28 4.95 5.43 0.30", "Zn 50 (3 O, was 4 O) 2.72 -18.4 52.2 53.2 52.6 0.11", "Ga 41 (4 O) 2.75 24.8 19.0 19.1 19.8 0.73", "O 88 (InZn2) 2.80 4.35 4.55 4.18 4.71 0.21", "O 90 (In2Ga2, was In2Ga) 2.80 3.31 4.88 4.66 5.02 0.20", "In 1 (5 O) 2.82 315 293 289 307 0.43", "O 146 (In2GaZn) 2.87 -2.41 2.51 2.39 2.53 0.60", "O 97 (In2Zn2) 2.89 -2.12 2.25 2.08 2.39 0.51", "O 78 (In2Ga, was In2GaZn) 2.97 -1.64 2.56 2.31 2.69 0.55", "In 21 (5 O) 3.24 213 223 219 234 0.51", "In 6 (5 O) 3.33 -244 -234 -230 -250 0.54", "Zn 51 (5 O) 3.34 22.3 17.9 18.4 18.3 0.15", "O 167 (In2Ga) 3.45 5.32 5.48 5.11 5.69 0.36", "O 135 (In2GaZn) 3.77 1.98 -2.23 -2.08 -2.35 0.64", "O 163 (GaZn3) 3.86 -2.92 -2.96 -2.80 -3.11 0.68", "O 149 (In3) 3.96 5.09 5.01 4.57 5.33 0.52"]}, "run_times": ["r²SCAN ground state, with core levels and field gradients, in VASP, 2 runs (168 to 169 atoms): 655 to 1,179 s each on 16 vCPUs (AMD EPYC).", "LAK ground state, with core levels and field gradients, in VASP (169 atoms): 810 s on 16 vCPUs (Intel Xeon).", "HSE06 ground state, with core levels and field gradients, in VASP (169 atoms): 4,515 s on 16 vCPUs (AMD EPYC)."]}